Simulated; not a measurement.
{"formula": "LuNi2B2C", "space_group": "I4/mmm", "property": "the elastic constants, and the bulk, shear and Young's moduli", "method": {"name": "small strains, starting from the crystal as relaxed in rev-vdW-DF2", "program": "VASP 6.6.1", "run_in": "rev-vdW-DF2", "as_run": ["VASP strained the relaxed crystal, in rev-vdW-DF2."], "in_general": "The cell is strained slightly along each independent direction, its atoms are relaxed, and the elastic constants are read from the stresses, in the ground state's own method and magnetic order. The moduli are Hill's means for a dense polycrystal at 0 K. They say how a perfect crystal gives at first, and nothing of when it yields or breaks. Our DFT code, VASP or ABINIT gives the forces and stresses, and our own scripts fit the constants to them. Outside our DFT code they also relax the atoms, and they correct VASP's stress for its cutoff."}, "notes": ["VASP strained the relaxed crystal, in rev-vdW-DF2."], "structure": {"cell": {"a": 3.455, "c": 10.52}, "sites": [["Lu", "2a", 0, 0, 0], ["Ni", "4d", 0, 0.5, 0.25], ["B", "4e", 0, 0, 0.3586], ["C", "2b", 0, 0, 0.5]], "relaxed_in": "rev-vdW-DF2", "starting_structure": "a calculated one from the Materials Project"}, "values": {"bulk_modulus_in_GPa": 196, "shear_modulus_in_GPa": 76, "Young's_modulus_in_GPa": 201}, "notes_on_the_results": {"notes": ["Elastic constants in GPa (atoms relaxed under strains of about 2%, x along a and y in the plane of a and b): C₁₁ = 283, C₁₂ = 167, C₁₃ = 137, C₃₃ = 313, C₄₄ = 56.9, C₆₆ = 145.", "A polycrystal, by Hill's mean: bulk modulus 196 GPa, shear modulus 75.7 GPa, Young's modulus 201 GPa, Poisson's ratio 0.33."]}, "run_times": {"this_calculation": ["The learned potential PET-OMat, finite-difference Hessian to precondition DFT's relaxation, 4 runs (6 atoms): 5 to 6 s each on 4 vCPUs (AMD EPYC), summing to 22 s.", "VASP, rev-vdW-DF2 relaxation in a fixed cell for the elastic constants, 4 runs (6 atoms, 20×20×20 k-mesh, 3 steps): 32 to 90 min each on 16 vCPUs, summing to 4.0 h.", "Together these used 63 vCPU-hours."]}}